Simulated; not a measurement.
{"material": "amorphous SiO₂/largely crystalline HfO₂ with an oxide layer of 75% V and 25% Y", "family": "dipole layers between amorphous silica and largely crystalline hafnia", "design": {"dopant": "V", "codopant": "Y", "share": 25}, "added_cations_1e14_per_cm2": {"V": 5.44, "Y": 1.81}, "method": "Learned potentials made this structure. NEP89 quenched the two films, and PET-MAD relaxed them, and then, with every mass set to 25 u, melted the middle of the stack at 5000 K, held it at 3200 K for 4.5 ps, cooled it to 1400 K in 9 ps and then to 100 K, and relaxed it. r²SCAN at 500 eV (PAW, Γ point, dipole correction) then relaxed it for up to 12 steps, towards 0.12 eV/Å. Atoms tagged 0 stayed where the potentials put them, and those tagged 2 moved as one body. The undoped stacks' and crystalline oxides' values were calculated beforehand in the DFT code, with the same PAW files. A threshold shift is the vacuum step of a blank, which is the same stack with a layer of HfO₂, less this stack's.", "check_against_measurements": "This method missed its check: for six elements, differences between mean shifts were 0.32 V off, where 0.25 was allowed and predicting no change gives 0.44. That supports a large change's direction, and not its size. The other quantities are unchecked. No measured shift was compared for V. Measured with Y alone, in other stacks: −0.14 V for 0.1 nm of its oxide, and −0.22 V for 0.7 nm (Zheng et al., IEEE Transactions on Electron Devices, 2022).", "limits": "There is no silicon channel, gate metal or fixed charge, and the layer was put at the interface by hand. The potentials have no explicit long-range electrostatics. PET-MAD's energies favour large dipoles more than r²SCAN's do, so it probably exaggerates differences between layers. The slab's free faces can set its gap. The melt's height is fixed by an assumed volume for each oxide, which the added thickness mostly repeats.", "note": "This is one small glass. Its step scatters from glass to glass by 0.6 to 1.2 V, depending on the layer, so only the mean of many is a prediction. A state's shares are as the DFT code divides it among the atoms, and another division would give other shares.", "zero_of_the_shifts": "The blank only adds HfO₂ to HfO₂, which should shift nothing, yet its vacuum step lies 0.26 ± 0.05 V from that of the stack with no layer, for an unknown cause. So the zero of these shifts is unsure by about that much, and those from the blank were mostly more negative than the measured ones.", "threshold_shift_of_all_cells_V": {"mean": -0.318, "standard_error": 0.074, "cells": 126, "mean_from_the_stack_with_no_layer": -0.05}, "r2SCAN": {"vacuum_step_hafnia_less_silica_eV": -2.19, "slab_gap_eV": 1.878, "highest_filled_state_shares": {"Si": 0.03, "O": 0.96, "Hf": 0.0, "V": 0.0, "Y": 0.0}, "lowest_empty_state_shares": {"Si": 0.0, "O": 0.22, "Hf": 0.04, "V": 0.74, "Y": 0.0}, "threshold_shift_V": 0.407, "largest_force_left_eV_per_angstrom": 0.102, "dopants": {"V": {"effective_coordination_number": 3.88, "oxygen_bond_angstrom": 1.733, "share_of_its_oxygens_on_Si": 0.09, "share_of_its_oxygens_on_Hf": 0.55}, "Y": {"effective_coordination_number": 4.79, "oxygen_bond_angstrom": 2.262, "share_of_its_oxygens_on_Si": 0.45, "share_of_its_oxygens_on_Hf": 0.36}}, "Si_O_Si_bridges": 44, "oxygens_on_one_Si": 8, "O_O_bonds": 0}, "structure_from_the_learned_potentials": {"cell_angstrom": [10.5, 10.5, 30.0], "elements": "Si Si Si O O Si O Si O O O O O Si O Si O Si O O O Si O O Si O O O O O Si Si Si O Si Si O Si O O O O Si O Si O O O O O Si Si O O O Si Si O O O Si O O Si O O O O O O O O O O Hf O Hf Hf Hf O O Hf O O O O O O Hf Hf O Hf Hf O O Hf Hf O O Hf Hf Hf O O O Hf O Hf O Hf Hf O O O O O Hf O O Hf O O O O O O O O O O Hf O O O O O Hf O O Hf O O O Hf O O O V V O O O O O O O V O V O O V O O Y V Y O O O", "tags": "01111111100001010101110111110010001100111110011111000000000100001001011121112222112112211221212212122121211122121112112211112121121122212122222111111111111111111111111111", "positions_angstrom": [[6.223, 4.49, 6.547], [6.147, 4.439, 9.605], [8.216, 2.424, 9.928], [0.259, 2.764, 13.915], [8.75, 7.519, 12.71], [1.406, 5.701, 10.692], [1.06, 4.818, 9.392], [9.661, 7.353, 11.431], [0.056, 5.99, 11.538], [4.187, 0.811, 5.897], [7.568, 8.087, 5.998], [6.368, 3.982, 8.075], [7.666, 4.291, 5.799], [5.388, 8.129, 12.027], [9.73, 7.758, 7.48], [3.616, 0.08, 11.64], [4.166, 2.169, 8.091], [8.999, 9.59, 15.442], [9.373, 4.705, 7.734], [9.813, 0.152, 14.562], [4.641, 9.516, 12.356], [10.432, 1.618, 14.98], [4.89, 8.663, 6.352], [9.692, 1.318, 18.938], [7.658, 7.461, 13.895], [6.784, 5.852, 9.987], [8.768, 7.307, 10.077], [7.891, 0.925, 10.551], [3.679, 10.112, 8.19], [10.27, 10.38, 7.207], [7.65, 0.37, 8.992], [9.988, 9.17, 8.221], [6.169, 7.696, 6.807], [6.127, 0.39, 8.372], [7.166, 7.396, 9.792], [4.156, 5.382, 11.445], [9.416, 6.224, 5.45], [9.2, 7.764, 5.945], [9.572, 3.3, 10.016], [2.567, 5.009, 11.623], [2.21, 1.07, 18.866], [0.19, 8.597, 11.306], [1.481, 8.626, 10.313], [8.571, 9.499, 8.898], [10.389, 3.931, 8.746], [6.506, 8.395, 10.878], [8.253, 1.784, 8.386], [6.954, 3.307, 10.423], [2.016, 7.102, 10.165], [8.344, 10.238, 16.808], [9.216, 4.729, 6.104], [3.746, 9.859, 6.57], [6.428, 7.874, 8.431], [5.076, 3.48, 5.942], [2.205, 9.547, 6.03], [0.645, 10.102, 5.874], [0.906, 2.618, 6.205], [0.977, 9.071, 8.841], [0.717, 1.18, 5.402], [4.603, 4.605, 10.083], [3.995, 2.358, 6.471], [5.842, 6.102, 6.509], [2.51, 2.918, 6.079], [4.596, 0.791, 8.853], [4.432, 0.866, 10.44], [0.59, 2.769, 7.825], [10.373, 3.712, 5.528], [2.553, 9.637, 10.869], [10.183, 8.895, 5.179], [6.161, 7.501, 13.293], [4.924, 2.4, 13.847], [4.37, 6.982, 11.475], [9.69, 4.567, 22.999], [4.026, 9.933, 18.06], [2.754, 0.536, 16.944], [9.819, 8.344, 16.167], [0.942, 0.432, 23.292], [6.19, 8.341, 24.389], [2.686, 3.094, 24.391], [6.19, 9.814, 23.0], [4.399, 5.824, 21.139], [9.539, 2.075, 20.792], [6.19, 1.842, 22.806], [1.041, 5.916, 21.172], [4.617, 0.584, 20.908], [4.438, 1.798, 24.764], [0.94, 1.802, 24.764], [2.531, 5.955, 19.266], [6.23, 2.035, 20.673], [9.69, 3.096, 24.391], [2.692, 9.817, 23.005], [8.08, 8.39, 17.978], [6.187, 3.093, 24.391], [6.074, 5.631, 19.159], [0.94, 7.05, 24.765], [9.693, 8.345, 24.393], [5.349, 9.783, 19.425], [2.69, 1.845, 22.806], [1.377, 6.287, 16.188], [4.44, 0.431, 23.291], [4.438, 5.679, 23.284], [0.615, 10.108, 19.264], [6.193, 7.091, 22.802], [4.497, 8.272, 20.476], [7.936, 1.798, 24.762], [8.088, 5.035, 19.125], [4.454, 3.138, 20.738], [2.596, 2.05, 20.583], [7.941, 7.048, 24.758], [0.939, 5.684, 23.288], [6.169, 6.945, 20.73], [0.936, 4.245, 24.818], [7.865, 5.889, 21.05], [0.828, 0.766, 21.083], [1.622, 8.562, 14.856], [4.439, 4.239, 24.812], [4.238, 4.679, 19.315], [0.849, 3.295, 20.949], [9.696, 1.847, 22.808], [2.691, 8.343, 24.391], [6.374, 1.728, 16.431], [1.265, 9.655, 17.344], [3.919, 5.007, 17.224], [6.645, 0.869, 19.02], [7.938, 4.24, 24.814], [7.956, 0.866, 21.262], [9.692, 9.817, 23.004], [2.984, 7.76, 17.168], [3.038, 4.799, 14.757], [6.189, 4.564, 22.999], [2.71, 7.317, 20.741], [1.653, 8.795, 20.236], [4.442, 7.046, 24.758], [2.689, 7.094, 22.804], [9.701, 7.096, 22.805], [7.898, 3.224, 20.272], [7.939, 5.679, 23.287], [9.543, 8.993, 19.073], [2.687, 4.567, 23.003], [7.94, 0.429, 23.291], [4.442, 9.488, 24.816], [7.939, 9.489, 24.817], [0.942, 9.493, 24.821], [8.13, 1.637, 17.65], [10.218, 4.768, 19.047], [5.972, 4.215, 15.571], [4.48, 7.058, 15.418], [3.204, 5.913, 15.979], [4.436, 8.501, 16.506], [7.972, 6.2, 14.805], [2.458, 3.585, 19.226], [2.9, 1.11, 12.608], [8.403, 6.498, 17.86], [3.724, 2.284, 16.291], [7.96, 3.682, 17.596], [6.971, 8.498, 19.732], [1.15, 4.75, 19.886], [5.069, 4.798, 12.646], [1.147, 8.058, 16.262], [5.336, 3.122, 18.378], [9.367, 2.211, 16.069], [5.843, 3.737, 13.809], [7.462, 3.406, 13.601], [3.95, 9.841, 15.613], [2.521, 2.632, 14.0], [5.268, 2.939, 16.682], [8.383, 4.272, 15.453], [5.991, 8.561, 17.358], [7.785, 8.892, 14.675], [1.436, 1.324, 15.581]]}, "structure_after_r2SCAN": {"cell_angstrom": [10.5, 10.5, 30.0], "elements": "Si Si Si O O Si O Si O O O O O Si O Si O Si O O O Si O O Si O O O O O Si Si Si O Si Si O Si O O O O Si O Si O O O O O Si Si O O O Si Si O O O Si O O Si O O O O O O O O O O Hf O Hf Hf Hf O O Hf O O O O O O Hf Hf O Hf Hf O O Hf Hf O O Hf Hf Hf O O O Hf O Hf O Hf Hf O O O O O Hf O O Hf O O O O O O O O O O Hf O O O O O Hf O O Hf O O O Hf O O O V V O O O O O O O V O V O O V O O Y V Y O O O", "tags": "01111111100001010101110111110010001100111110011111000000000100001001011121112222112112211221212212122121211122121112112211112121121122212122222111111111111111111111111111", "positions_angstrom": [[6.223, 4.49, 6.547], [6.142, 4.401, 9.617], [8.236, 2.409, 9.914], [0.302, 2.535, 14.116], [8.744, 7.45, 12.785], [1.396, 5.709, 10.706], [1.043, 4.848, 9.392], [9.626, 7.328, 11.467], [0.046, 5.984, 11.562], [4.187, 0.811, 5.897], [7.568, 8.087, 5.998], [6.368, 3.982, 8.075], [7.666, 4.291, 5.799], [5.369, 8.05, 12.068], [9.73, 7.758, 7.48], [3.62, 0.046, 11.655], [4.166, 2.169, 8.091], [8.986, 9.396, 15.647], [9.373, 4.705, 7.734], [9.824, -0.036, 14.805], [4.592, 9.427, 12.361], [10.423, 1.44, 15.21], [4.89, 8.663, 6.352], [9.692, 1.063, 19.179], [7.641, 7.354, 13.96], [6.725, 5.837, 9.982], [8.724, 7.281, 10.122], [7.903, 0.917, 10.543], [3.679, 10.112, 8.19], [10.27, 10.38, 7.207], [7.652, 0.369, 8.986], [9.988, 9.17, 8.221], [6.169, 7.696, 6.807], [6.127, 0.39, 8.372], [7.13, 7.372, 9.8], [4.138, 5.258, 11.534], [9.416, 6.224, 5.45], [9.2, 7.764, 5.945], [9.595, 3.276, 10.018], [2.532, 4.983, 11.632], [2.21, 0.828, 19.116], [0.135, 8.589, 11.314], [1.44, 8.64, 10.335], [8.571, 9.499, 8.898], [10.389, 3.931, 8.746], [6.464, 8.338, 10.909], [8.253, 1.78, 8.373], [6.992, 3.302, 10.429], [2.008, 7.125, 10.219], [8.339, 10.018, 17.03], [9.216, 4.729, 6.104], [3.746, 9.859, 6.57], [6.428, 7.874, 8.431], [5.076, 3.48, 5.942], [2.205, 9.547, 6.03], [0.645, 10.102, 5.874], [0.906, 2.618, 6.205], [0.977, 9.071, 8.841], [0.717, 1.18, 5.402], [4.622, 4.488, 10.183], [3.995, 2.358, 6.471], [5.842, 6.102, 6.509], [2.51, 2.918, 6.079], [4.596, 0.791, 8.853], [4.431, 0.828, 10.45], [0.59, 2.769, 7.825], [10.373, 3.712, 5.528], [2.474, 9.685, 10.909], [10.183, 8.895, 5.179], [6.149, 7.468, 13.357], [4.959, 2.28, 14.138], [4.391, 6.852, 11.567], [9.707, 4.314, 23.249], [4.042, 9.746, 18.289], [2.745, 0.331, 17.181], [9.801, 8.13, 16.358], [0.958, 0.179, 23.542], [6.207, 8.088, 24.639], [2.703, 2.841, 24.641], [6.207, 9.562, 23.25], [4.414, 5.572, 21.383], [9.552, 1.828, 21.033], [6.207, 1.589, 23.056], [1.078, 5.656, 21.435], [4.668, 0.315, 21.154], [4.455, 1.544, 25.014], [0.957, 1.55, 25.014], [2.528, 5.715, 19.506], [6.256, 1.768, 20.924], [9.707, 2.843, 24.641], [2.708, 9.564, 23.256], [8.103, 8.14, 18.177], [6.204, 2.84, 24.641], [6.086, 5.385, 19.401], [0.957, 6.798, 25.015], [9.71, 8.092, 24.643], [5.377, 9.529, 19.624], [2.707, 1.592, 23.056], [1.39, 6.104, 16.458], [4.457, 0.178, 23.541], [4.455, 5.426, 23.534], [0.616, 9.85, 19.51], [6.21, 6.838, 23.052], [4.511, 8.023, 20.686], [7.953, 1.545, 25.012], [8.096, 4.806, 19.357], [4.481, 2.878, 20.937], [2.604, 1.802, 20.82], [7.958, 6.795, 25.008], [0.956, 5.431, 23.538], [6.18, 6.697, 20.971], [0.953, 3.992, 25.068], [7.871, 5.638, 21.29], [0.833, 0.506, 21.328], [1.632, 8.351, 15.084], [4.455, 3.986, 25.062], [4.247, 4.437, 19.532], [0.852, 3.048, 21.192], [9.713, 1.594, 23.058], [2.708, 8.09, 24.641], [6.394, 1.514, 16.618], [1.261, 9.418, 17.579], [3.893, 4.829, 17.463], [6.653, 0.649, 19.24], [7.955, 3.987, 25.064], [7.974, 0.617, 21.506], [9.709, 9.564, 23.254], [3.027, 7.56, 17.407], [3.017, 4.605, 15.002], [6.206, 4.311, 23.249], [2.732, 7.069, 20.987], [1.651, 8.532, 20.485], [4.458, 6.793, 25.008], [2.706, 6.841, 23.054], [9.718, 6.844, 23.055], [7.917, 2.974, 20.499], [7.956, 5.426, 23.537], [9.564, 8.703, 19.286], [2.704, 4.314, 23.253], [7.957, 0.176, 23.541], [4.459, 9.234, 25.066], [7.956, 9.236, 25.067], [0.959, 9.24, 25.071], [8.142, 1.423, 17.876], [10.228, 4.555, 19.3], [5.956, 4.081, 15.812], [4.502, 6.862, 15.631], [3.204, 5.732, 16.213], [4.446, 8.3, 16.712], [7.899, 6.062, 14.856], [2.464, 3.346, 19.483], [2.992, 1.077, 12.692], [8.388, 6.229, 18.018], [3.714, 2.054, 16.501], [7.94, 3.46, 17.839], [6.994, 8.227, 19.938], [1.164, 4.51, 20.134], [4.946, 4.629, 12.806], [1.128, 7.863, 16.484], [5.314, 2.91, 18.531], [9.331, 2.051, 16.265], [5.804, 3.657, 14.011], [7.424, 3.344, 13.818], [3.937, 9.651, 15.842], [2.523, 2.424, 14.217], [5.275, 2.715, 16.842], [8.312, 4.194, 15.703], [5.997, 8.364, 17.593], [7.787, 8.73, 14.837], [1.409, 1.136, 15.858]]}, "run_times": ["melt and quench of 2 cells with the learned potential PET-MAD, 64 runs (170 atoms): 2,615 to 6,395 s each on 4 vCPUs (AMD EPYC, Intel Xeon).", "r²SCAN relaxation, 128 runs (170 atoms): 99 to 728 s each on 16 vCPUs (AMD EPYC, Intel Xeon).", "HSE06 single point, 4 runs (170 atoms): 606 to 1,028 s each on 16 vCPUs (AMD EPYC, Intel Xeon)."]}